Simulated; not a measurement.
{"formula": "NH4V3O7", "space_group": "P-1", "property": "orbital make-up of the electronic states", "method": {"name": "r²SCAN+U+rVV10 (U = 1 eV on V), with Löwdin's projections of the states", "program": "our DFT code", "known_error": "In our tests on eleven compounds of Cr to Ni, VASP's U, which acts on other orbitals than our DFT code's, gave the d states 1 to 9 points more of the valence edge, in one made the lowest empty state another band's, and moved the d states' centre up by up to 0.4 eV and the anion's p down by up to 0.6 in the five where those were compared, while another choice of orbitals often changes a share by 10 to 60% of itself."}, "notes": ["Our DFT code projects the states on free atoms' orbitals, made orthogonal by Löwdin's method, and our own script averages over energy, so counts and shares are approximate.", "A shell's centre is the mean energy of the middle 80% of its filled states, over all its element's atoms, and its marks are the means around their 10% and 90% points. Its count includes its share of the bonds, so a formally empty shell has one too.", "What a shell has below the lowest energy that is counted, as in the 2s bands of N, O and F, is left out, so its count can be short.", "Energies are from the valence-band top, and states are counted down to −12 eV. A shell may have gaps between its marks, so its centre is a mean and needn't be a level. Weight in a distant band can pull a mark far out, and the centre too.", "The U lowers the filled states of the shell that it acts on and raises the empty ones, so these figures depend on its size.", "The shares of the highest filled and the lowest empty state are means over any states that are degenerate with them. Those within 0.3 eV can differ, since a flatter band nearby can outweigh that state.", "The rest of the states lies in shells that aren't named, such as most elements' outer s, or in no orbital, as between the atoms. Most metals' empty p shells aren't projected on, so their neighbours' counts and shares take in part of that weight.", "The remaining notes are on the crystal's structure and ground state.", "r²SCAN+U+rVV10 can choose the wrong magnetic order, or give one to a crystal that really has none.", "A U can give moments to a compound with one d electron that really has none, as it does the metal SrVO₃, and VO₂, whose ions really pair."], "caution": "The crystal's structure or ground state is in some doubt; see the notes after the results.", "structure": {"cell": {"a": 3.712, "b": 8.264, "c": 9.9, "alpha": 92.7, "beta": 100.34, "gamma": 102.78}, "sites": [["N", "2i", 0.0761, 0.2634, 0.4176], ["H", "2i", 0.0539, 0.6496, 0.628], ["H", "2i", 0.1103, 0.8139, 0.5341], ["H", "2i", 0.1713, 0.1978, 0.3461], ["H", "2i", 0.2961, 0.3229, 0.4937], ["V", "2i", 0.286, 0.8486, 0.2305], ["V", "2i", 0.3446, 0.139, 0.0541], ["V", "2i", 0.3875, 0.4388, 0.8283], ["O", "2i", 0.1342, 0.6143, 0.1581], ["O", "2i", 0.1969, 0.8955, 0.9954], ["O", "2i", 0.2599, 0.1862, 0.8289], ["O", "2i", 0.3348, 0.4889, 0.671], ["O", "2i", 0.3703, 0.8481, 0.3961], ["O", "2i", 0.3958, 0.0967, 0.2208], ["O", "2i", 0.4715, 0.3709, 0.0724]], "relaxed_in": "r²SCAN+U+rVV10 (U = 1 eV on V)", "starting_structure": "a calculated one from the Materials Project"}, "values": {"filled_shells": {"N 2p": {"electrons_per_atom": 4.2, "centre_eV": -8.83, "lower_mark_eV": -9.1, "upper_mark_eV": -7.1}, "H 1s": {"electrons_per_atom": 0.4, "centre_eV": -8.85, "lower_mark_eV": -9.1, "upper_mark_eV": -8.3}, "V 3d": {"electrons_per_atom": 3.0, "centre_eV": -4.3, "lower_mark_eV": -6.4, "upper_mark_eV": -0.5}, "O 2p": {"electrons_per_atom": 4.8, "centre_eV": -4.22, "lower_mark_eV": -6.3, "upper_mark_eV": -2.5}}, "shares_within_0.3_eV_of_the_valence_band_top_percent": {"V 3d": 78, "O 2p": 20, "the rest": 2}, "shares_within_0.3_eV_of_the_conduction_band_bottom_percent": {"V 3d": 76, "O 2p": 20, "the rest": 3}, "shares_of_the_highest_filled_state_percent": {"V 3d": 76, "O 2p": 22, "the rest": 2}, "shares_of_the_lowest_empty_state_percent": {"V 3d": 78, "O 2p": 18, "the rest": 4}, "other_spins_edge_below_the_valence_band_top_eV": 2.07, "other_spins_edge_above_the_conduction_band_bottom_eV": 0.26, "top_and_bottom_have_opposite_spins": false}, "ground_state": {"method": "r²SCAN+U+rVV10", "program": "our DFT code", "energy_above_hull_meV_per_atom": 40, "magnetic_order": "ferromagnetic", "kind_of_order_is_decided_in_this_method": false}, "notes_on_the_results": {"notes": ["The remaining notes are on the crystal's structure and ground state.", "The crystal's relaxation began in space group C2/m with 30 atoms in the primitive cell, and didn't keep that symmetry.", "The magnetic order is undecided, since an order that lay near or below parallel spins in rougher runs has no final run on this structure.", "The electrons with a U may settle in several states, and this is the lowest that a search found in this cell."]}, "run_times": {"this_property": ["Our DFT code, r²SCAN+U+rVV10 single point with density of states (60 atoms, 48 k-points, 336-point k-mesh for the density of states, spin-polarised): 8.3 min on 16 vCPUs (AMD EPYC)."]}}